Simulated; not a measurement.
{"formula": "Cs3AuPb4", "space_group": "Pmmn", "property": "electric field gradients and quadrupole couplings", "method": {"name": "r²SCAN", "program": "dft", "known_error": "These runs use's own PAW data, which differ from the ground state's."}, "notes": ["The gradients are for atoms at rest. Vzz is the tensor's principal value of largest size. A coupling is the size of eQVzz/h, for the isotope's tabulated quadrupole moment Q (Stone, IAEA, INDC(NDS)-0833, 2021). A site's number counts its element's sites in the structure's order.", "Spin–orbit coupling is left out, which can move the gradients at and beside Au and Pb. In our tests it moved some heavy elements' by next to nothing, and Bi's in Bi₂Se₃ by over half.", "We haven't compared a gradient at Pb1 and Pb2 with measurement, so the known error doesn't cover it.", "The remaining notes are on the crystal's structure and ground state.", "In an intermetallic compound, boride, carbide or silicide of a transition metal, the gap in r²SCAN can be too wide as well as too narrow."], "caution": "Some of these results are doubtful; see the notes after them.", "structure": {"origin_choice": 2, "cell": {"a": 7.477, "b": 14.1, "c": 6.934}, "sites": [["Cs", "2a", 0.25, 0.25, 0.0479], ["Cs", "4e", 0.25, 0.0021, 0.6743], ["Au", "2b", 0.25, 0.75, 0.8158], ["Pb", "4e", 0.25, 0.6357, 0.1676], ["Pb", "4f", 0.5318, 0.25, 0.5345]], "relaxed_in": "r²SCAN", "starting_structure": "a calculated one from the Materials Project"}, "values": {"sites": {"Cs1": {"Vzz_1e21_V_per_m2": 11.1, "asymmetry": 0.86, "isotope": "133Cs", "quadrupole_coupling_size_MHz": 0.921, "highest_NQR_line_MHz": 0.182}, "Cs2": {"Vzz_1e21_V_per_m2": -6.95, "asymmetry": 0.25, "isotope": "133Cs", "quadrupole_coupling_size_MHz": 0.576, "highest_NQR_line_MHz": 0.123}, "Au": {"Vzz_1e21_V_per_m2": -37.9, "asymmetry": 0.1, "Vzz_axis": "along c", "isotope": "197Au", "quadrupole_coupling_size_MHz": 501, "highest_NQR_line_MHz": 251}, "Pb1": {"Vzz_1e21_V_per_m2": 19.4, "asymmetry": 0.33}, "Pb2": {"Vzz_1e21_V_per_m2": 20.6, "asymmetry": 0.74}}}, "ground_state": {"method": "r²SCAN", "program": "dft", "energy_above_hull_meV_per_atom": 0, "magnetic_order": "none"}, "notes_on_the_results": {"notes": ["By Löwdin's projections in the DFT code, Au's d orbitals hold 9.72 electrons, and dxy + dx²−y² − (dxz + dyz)/2 − dz² is +0.08, with z along the axis of Vzz. These counts move charge from anions to cations, so they compare only between sites with like neighbours, and to about 0.03 electron. A positive imbalance makes Vzz more positive, but uneven p orbitals, which aren't counted, often outweigh it.", "The gradient at Au is less sure than the known error says. Those of linear gold(I) were 11 to 38% too small, and those of square-planar gold(III) up to 1.9 mm/s off, most of all where the measured one is near zero.", "Where the asymmetry is near 1, Vzz's sign and axis say little."]}, "run_times": {"this_property": ["r²SCAN single point with electric field gradients (16 atoms, 60 k-points): 70 s on 4 vCPUs (Intel Xeon).", "r²SCAN single point (16 atoms, 60 k-points): 64 s on 4 vCPUs (Intel Xeon).", "Together these used 8.9 vCPU-minutes."]}}